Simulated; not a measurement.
{"formula": "ZnO", "space_group": "P6_3mc", "property": "band gap under pressure", "method": {"name": "r²SCAN, from cells of slightly less and more volume with the shape and atoms relaxed, at 0 K", "program": "dft", "known_error": "In our tests of r²SCAN on nine mostly stiff crystals without moments, the gap's dE/d ln V was on average 1.0 eV from the measured one and its dE/dP 7 meV per GPa, though a soft crystal's error per GPa can be many times that."}, "notes": ["The remaining notes are on the crystal's structure and ground state.", "A crystal with this formula and space group has been made, but this one began from another, predicted structure, and needn't have the same arrangement of atoms.", "The gap of an oxide of Zn, Cd, In or tetravalent Sn in r²SCAN is often half the real one."], "structure": {"cell": {"a": 3.223, "c": 20.989}, "sites": [["Zn", "2a", 0, 0, 0], ["Zn", "2b", "1/3", "2/3", 0.1251], ["Zn", "2b", "1/3", "2/3", 0.3749], ["Zn", "2b", "1/3", "2/3", 0.7501], ["O", "2a", 0, 0, 0.094], ["O", "2b", "1/3", "2/3", 0.2191], ["O", "2b", "1/3", "2/3", 0.469], ["O", "2b", "1/3", "2/3", 0.8439]], "relaxed_in": "r²SCAN", "starting_structure": "a calculated one from the Open Quantum Materials Database"}, "values": {"gap_slope_with_pressure_meV_per_GPa": 9.5, "gap_slope_with_log_volume_eV": -1.43, "least_direct_gap_slope_with_log_volume_eV": -1.43, "hydrostatic_bulk_modulus_GPa": 150}, "measured": ["Measured on ZnO (wurtzite, P63mc): bulk modulus 142.4 GPa.", "Measured on ZnO (hexagonal, P63mc): bulk modulus 143 GPa (293 K, polycrystal average from single-crystal data).", "Measured on ZnO (wurtzite, P63mc): bulk modulus 139 GPa (low-temperature limit).", "Measured on ZnO (wurtzite, P63mc): pressure slope of the gap 25 meV/GPa (direct gap).", "Measured on ZnO (wurtzite, P63mc): pressure slope of the gap 23.6 meV/GPa (powder, A-exciton ground state, micron-size particles, optical absorption)."], "ground_state": {"method": "r²SCAN", "program": "dft", "energy_above_hull_meV_per_atom": 7, "band_gap_eV": 1.15, "magnetic_order": "none"}, "notes_on_the_results": {"notes": ["With 2% less and more volume (steps of 0.02 in ln V), and the shape and atoms relaxed, the pressure changes by +3.14 and −2.87 GPa, which is a bulk modulus of 150 GPa. Each 1% of volume changes a by 0.34% and c by 0.33%.", "The r²SCAN gap changes by +28 meV when squeezed and by −29 meV when stretched, so dE/d ln V is −1.43 eV and dE/dP is 9.5 meV per GPa.", "The gap stays direct, so the least direct gap has nearly the same slope.", "The remaining notes are on the crystal's structure and ground state.", "The crystal lies 7 meV per atom above another structure of this formula, a measured one (COD 2300450) in space group P6_3mc too but with its atoms arranged differently."]}, "run_times": {"this_property": ["r²SCAN relaxation in a fixed cell, 5 runs (16 atoms, 288 k-points): from 8 s (1 step) to 14 s (4 steps) on 16 vCPUs (AMD EPYC), summing to 54 s.", "r²SCAN single point with band energies, 3 runs (16 atoms, 98 k-points, bands at 30 k-points): 14 to 20 s each on 4 vCPUs, summing to 49 s.", "Together these used 18 vCPU-minutes."]}}